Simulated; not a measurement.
{"series": "Capture at the (+2/+1) level of defects on a site of Ga in wurtzite GaN", "what_changes": "the atom that is put in", "about": "These values are gathered from the members' own records, and the series may have further members that aren't given here. A pair of members is compared in the methods that have both. The methods disagree on it if two put it in opposite orders, each by more than any stated margin, and it's otherwise too close to tell if one is within that margin. Signs are counted likewise. A percentage is null where the mean size is within the margin. Agreement between methods doesn't show that they're right.", "quantities": [{"quantity": "the level above the valence band, in eV", "methods_and_checks": ["DFT, in supercells of 120 to 224 sites, with the screened hybrid HSE06, r²SCAN with 1/ε∞ of exact exchange (DD-r²SCAN), the middle-range hybrid HISS and plain r²SCAN. Each has its own band edges and its own curves, along the line between the two charges' minima. A small v is a vacancy. HSE06's levels passed their lab check, missing 55 measured ones, mostly in Si, Ge and GaN, by 0.13 eV on average (10% of the gap), while HISS's and r²SCAN's failed it. HSE06's differences within a host missed by 0.14 eV, nearly their own mean size, its only three in oxides were about 0.4 eV too shallow, and no gate oxide or silicon nitride was checked."], "members": [{"member": "N_Ga", "note": "Its own record has further notes.", "HSE06": 1.03, "HISS": 1.32, "r²SCAN": 0.42}, {"member": "K_Ga", "note": "Its own record has further notes. It's outside the gap in r²SCAN.", "r²SCAN": -0.17}, {"member": "Mn_Ga", "DD-r²SCAN": 0.59, "HISS": 0.43}, {"member": "As_Ga", "note": "+1 is never the stable charge.", "HSE06": 3.01, "DD-r²SCAN": 3.17, "HISS": 3.52}, {"member": "Nb_Ga", "HSE06": 2.36, "DD-r²SCAN": 2.54, "HISS": 2.56, "r²SCAN": 1.91}, {"member": "Mo_Ga", "HSE06": 1.26, "DD-r²SCAN": 1.37, "HISS": 1.38, "r²SCAN": 0.83}, {"member": "Tc_Ga", "HSE06": 1.51, "DD-r²SCAN": 1.8, "HISS": 1.68, "r²SCAN": 1.19}, {"member": "Ru_Ga", "HSE06": 0.47, "r²SCAN": 0.18}, {"member": "Rh_Ga", "HSE06": 0.87, "DD-r²SCAN": 1.03, "HISS": 1.0, "r²SCAN": 0.52}, {"member": "Sb_Ga", "HSE06": 2.62, "DD-r²SCAN": 2.83, "HISS": 3.18, "r²SCAN": 1.93}, {"member": "Ta_Ga", "note": "It's outside the gap in r²SCAN.", "HSE06": 2.96, "DD-r²SCAN": 3.16, "HISS": 3.25, "r²SCAN": 2.46}, {"member": "W_Ga", "HSE06": 1.91, "DD-r²SCAN": 2.03, "HISS": 2.13}, {"member": "Re_Ga", "HSE06": 2.03, "DD-r²SCAN": 2.31, "HISS": 2.29, "r²SCAN": 1.63}, {"member": "Os_Ga", "HSE06": 1.02, "DD-r²SCAN": 1.24, "HISS": 1.23}, {"member": "Ir_Ga", "HSE06": 1.36, "DD-r²SCAN": 1.53, "HISS": 1.56, "r²SCAN": 0.94}, {"member": "Pt_Ga", "HSE06": 0.42, "HISS": 0.56, "r²SCAN": 0.08}]}, {"quantity": "the mean of the two charges' relaxation energies, in eV", "methods_and_checks": ["DFT, in supercells of 120 to 224 sites, with the screened hybrid HSE06, r²SCAN with 1/ε∞ of exact exchange (DD-r²SCAN), the middle-range hybrid HISS and plain r²SCAN. Each has its own band edges and its own curves, along the line between the two charges' minima. A small v is a vacancy. These missed their lab check: 20 in HSE06, mostly in GaN, were too large by 0.17 eV on average (53% of their mean), as an offset and not a factor, though changes within a host were good to 28%."], "members": [{"member": "N_Ga", "note": "Its own record has further notes.", "HSE06": 0.86, "DD-r²SCAN": 0.89, "HISS": 1.02, "r²SCAN": 0.73}, {"member": "K_Ga", "note": "Its own record has further notes. r²SCAN's rests on an extended curve. In HSE06, DD-r²SCAN, HISS and r²SCAN K_Ga(+1) changes its electronic state on the way to the conduction band, probably as its remaining hole hops to the carrier's atom.", "HISS": 0.76, "r²SCAN": 0.37}, {"member": "Mn_Ga", "HSE06": 0.7, "HISS": 0.73}, {"member": "As_Ga", "note": "+1 is never the stable charge. HSE06's, DD-r²SCAN's, HISS's and r²SCAN's rest on an extended curve.", "HSE06": 1.14, "DD-r²SCAN": 1.37, "r²SCAN": 1.06}, {"member": "Nb_Ga", "HSE06": 0.66, "r²SCAN": 0.59}, {"member": "Mo_Ga", "DD-r²SCAN": 0.65}, {"member": "Tc_Ga", "DD-r²SCAN": 0.54, "r²SCAN": 0.47}, {"member": "Ru_Ga", "HISS": 0.54}, {"member": "Rh_Ga", "HSE06": 0.61, "r²SCAN": 0.52}, {"member": "Sb_Ga", "note": "HSE06's, DD-r²SCAN's, HISS's and r²SCAN's rest on an extended curve.", "DD-r²SCAN": 0.81, "HISS": 0.94}, {"member": "Ta_Ga", "note": "HSE06's and r²SCAN's rest on an extended curve.", "HSE06": 0.65, "DD-r²SCAN": 0.67, "HISS": 0.73}, {"member": "W_Ga", "DD-r²SCAN": 0.65}, {"member": "Re_Ga", "HSE06": 0.56, "r²SCAN": 0.52}, {"member": "Os_Ga", "HSE06": 0.51, "DD-r²SCAN": 0.52}, {"member": "Ir_Ga", "DD-r²SCAN": 0.65, "r²SCAN": 0.56}, {"member": "Pt_Ga", "r²SCAN": 0.42}]}, {"quantity": "the classical barrier to capturing an electron, in eV, where the level is in the gap and the curves give one under 2.5", "methods_and_checks": ["DFT, in supercells of 120 to 224 sites, with the screened hybrid HSE06, r²SCAN with 1/ε∞ of exact exchange (DD-r²SCAN), the middle-range hybrid HISS and plain r²SCAN. Each has its own band edges and its own curves, along the line between the two charges' minima. A small v is a vacancy. These missed their lab check: half of 16 in HSE06 were 0.12 to 2.3 eV where the measured activation energy is under 0.09, so a high one doesn't show that the real capture is slow."], "members": [{"member": "N_Ga", "note": "Its own record has further notes."}, {"member": "K_Ga", "note": "Its own record has further notes. HSE06's is 1.6 to 2.3, by whether the extension is straight or follows the carrier's eigenvalue, whose 1.6 is usually the nearer. HISS's rests on an extended curve. In HSE06 and HISS K_Ga(+1) changes its electronic state on the way to the conduction band, probably as its remaining hole hops to the carrier's atom."}, {"member": "Mn_Ga", "note": "HSE06's, DD-r²SCAN's and r²SCAN's rest on an extended curve."}, {"member": "As_Ga", "note": "+1 is never the stable charge. HSE06's, DD-r²SCAN's, HISS's and r²SCAN's rest on an extended curve."}, {"member": "Nb_Ga", "note": "HSE06's, DD-r²SCAN's and HISS's rest on an extended curve.", "HSE06": 0.02, "DD-r²SCAN": 0.09, "r²SCAN": 0.01}, {"member": "Mo_Ga"}, {"member": "Tc_Ga", "note": "HSE06's, HISS's and r²SCAN's rest on an extended curve."}, {"member": "Ru_Ga", "note": "HSE06's is over 2.5."}, {"member": "Rh_Ga", "note": "HSE06's, DD-r²SCAN's, HISS's and r²SCAN's rest on an extended curve."}, {"member": "Sb_Ga", "note": "HSE06's, DD-r²SCAN's, HISS's and r²SCAN's rest on an extended curve.", "HSE06": 0.0, "DD-r²SCAN": 0.02, "HISS": 0.0, "r²SCAN": 0.01}, {"member": "Ta_Ga", "note": "HISS's rests on an extended curve.", "HSE06": 0.06, "DD-r²SCAN": 0.01, "HISS": 0.0}, {"member": "W_Ga", "r²SCAN": 0.07}, {"member": "Re_Ga", "note": "HSE06's, DD-r²SCAN's, HISS's and r²SCAN's rest on an extended curve.", "r²SCAN": 0.04}, {"member": "Os_Ga"}, {"member": "Ir_Ga", "note": "HSE06's, DD-r²SCAN's, HISS's and r²SCAN's rest on an extended curve."}, {"member": "Pt_Ga", "note": "HSE06's is over 2.5. r²SCAN's rests on an extended curve."}]}, {"quantity": "the classical barrier to capturing a hole, in eV, where the level is in the gap and the curves give one under 2.5", "methods_and_checks": ["DFT, in supercells of 120 to 224 sites, with the screened hybrid HSE06, r²SCAN with 1/ε∞ of exact exchange (DD-r²SCAN), the middle-range hybrid HISS and plain r²SCAN. Each has its own band edges and its own curves, along the line between the two charges' minima. A small v is a vacancy. These missed their lab check: half of 16 in HSE06 were 0.12 to 2.3 eV where the measured activation energy is under 0.09, so a high one doesn't show that the real capture is slow."], "members": [{"member": "N_Ga", "note": "Its own record has further notes.", "HSE06": 0.03, "DD-r²SCAN": 0.08, "HISS": 0.03, "r²SCAN": 0.02}, {"member": "K_Ga", "note": "Its own record has further notes.", "HSE06": 0.05, "DD-r²SCAN": 0.0, "HISS": 0.0}, {"member": "Mn_Ga", "HSE06": 0.02, "DD-r²SCAN": 0.0, "HISS": 0.02, "r²SCAN": 0.02}, {"member": "As_Ga", "note": "+1 is never the stable charge."}, {"member": "Nb_Ga"}, {"member": "Mo_Ga", "note": "HSE06's, DD-r²SCAN's and HISS's rest on an extended curve.", "r²SCAN": 0.03}, {"member": "Tc_Ga"}, {"member": "Ru_Ga", "note": "HISS's rests on an extended curve.", "HSE06": 0.0, "DD-r²SCAN": 0.03, "HISS": 0.0, "r²SCAN": 0.03}, {"member": "Rh_Ga", "HSE06": 0.04, "DD-r²SCAN": 0.09, "HISS": 0.05, "r²SCAN": 0.0}, {"member": "Sb_Ga"}, {"member": "Ta_Ga"}, {"member": "W_Ga", "note": "HSE06's, DD-r²SCAN's, HISS's and r²SCAN's rest on an extended curve."}, {"member": "Re_Ga"}, {"member": "Os_Ga", "note": "HSE06's, DD-r²SCAN's, HISS's and r²SCAN's rest on an extended curve.", "r²SCAN": 0.02}, {"member": "Ir_Ga", "r²SCAN": 0.08}, {"member": "Pt_Ga", "HSE06": 0.0, "DD-r²SCAN": 0.0, "HISS": 0.0, "r²SCAN": 0.07}]}]}